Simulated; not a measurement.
{"formula": "C5H6ClN3O", "space_group": "Pnma", "property": "refractive index and optical absorption", "method": {"name": "r²SCAN+rVV10 by independent particles, moved to HSE06's gap, without excitons, local fields, phonons or spin–orbit coupling", "program": "dft", "known_error": "In our tests on three crystals of molecules or rare-gas atoms the refractive index was 6 to 9% too high, partly because their relaxed cells are denser than the measured ones."}, "notes": ["Local fields, which are strong in a molecule or a molecular ion, would lower the index most along its bonds, and can halve the birefringence, though they hardly changed a carbonate's.", "The onsets rest on HSE06's gap, which is too narrow in such crystals, and leave out excitons, which lower a real edge and so take back much of that error, or reverse it. In our two tests, that gap lay 0.3 and 0.4 eV above the measured edge of absorption.", "The remaining notes are on the crystal's structure and ground state.", "In a crystal of molecules, the gap in r²SCAN+rVV10 was typically 35 to 45% narrower than by G₀W₀ in our tests."], "structure": {"cell": {"a": 7.514, "b": 6.434, "c": 13.621}, "sites": [["C", "4c", 0.0992, 0.25, 0.2411], ["C", "4c", 0.1075, 0.25, 0.0682], ["C", "4c", 0.1119, 0.25, 0.9056], ["C", "4c", 0.1524, 0.25, 0.5168], ["C", "4c", 0.3498, 0.25, 0.5166], ["H", "4c", 0.099, 0.25, 0.5909], ["H", "4c", 0.1998, 0.25, 0.2984], ["H", "8d", -0.0165, 0.6112, 0.7549], ["H", "8d", 0.1042, 0.1138, 0.477], ["O", "4c", 0.1995, 0.25, 0.1503], ["N", "4c", 0.2074, 0.25, 0.9864], ["N", "4c", 0.4304, 0.25, 0.4291], ["N", "4c", 0.4358, 0.25, 0.6029], ["Cl", "4c", 0.23, 0.25, 0.7967]], "relaxed_in": "r²SCAN+rVV10", "starting_structure": "a measured one from the Crystallography Open Database"}, "values": {"refractive_index_at_long_wavelengths": 1.68, "electronic_permittivity": 2.84, "refractive_index_at_589_nm": 1.71, "refractive_index_at_589_nm_by_polarisation": {"along a": 1.77, "along b": 1.5, "along c": 1.84}, "birefringence_at_long_wavelengths": 0.313, "birefringence_at_589_nm": 0.338, "abbe_number": 38, "onset_of_direct_absorption_at_1_per_μm_eV": 5.39, "onset_above_band_gap_eV": 0.17, "onset_of_direct_absorption_at_10_per_μm_eV": 5.74, "direct_absorption_at_589_nm_per_μm": 0, "efficiency_of_an_ideal_solar_cell_0.5_μm_thick_by_direct_absorption_percent": 0.0}, "ground_state": {"method": "r²SCAN+rVV10", "program": "dft", "energy_above_hull_meV_per_atom": 288, "magnetic_order": "none"}, "notes_on_the_results": {"notes": ["Every transition is moved up by 1.19 eV, which makes the least direct gap 5.24 eV, as in HSE06. That is also its band gap, to within 0.02 eV.", "The transition across r²SCAN+rVV10's least direct gap, at Γ, is forbidden or nearly so: its Kane energy 2|p|²/m is under 0.01 eV. The first transition at that point whose mean Kane energy is 1 eV or more lies 1.04 eV higher.", "Some polarisation reaches 1 per μm at 5.28 eV, and at 5.66 eV all of them do, a spread of 0.38 eV. By axis, it is first reached at 5.59 eV along a, 5.28 eV along b and 5.66 eV along c.", "Up to 12 eV, the mean ε₂, smoothed by 0.1 eV, has peaks of 5.0 at 6.5 eV, 3.8 at 7.1 eV, 1.8 at 8.1 eV and 0.80 at 9.6 eV."]}, "run_times": {"this_property": ["HSE06 single point with band energies (64 atoms, 8 k-points, bands at 4 k-points): 24 s on 16 vCPUs (AMD EPYC).", "r²SCAN+rVV10 single point with independent-particle optics (64 atoms, 24 k-points, 265 bands, k·p interpolation between the k-points): 45 s on 16 vCPUs (Intel Xeon).", "r²SCAN+rVV10 single point with independent-particle optics (64 atoms, 24 k-points, 1 k-point for the optics, 98 empty bands): 20 s on 16 vCPUs (AMD EPYC).", "Together these used 24 vCPU-minutes."]}}